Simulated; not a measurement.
{"property": "formation energy and charge levels of a defect in a 2D semiconductor or insulator", "host": "monolayer HfS₂ (1T)", "formula": "HfS2", "defect": "Ga on a site of Hf", "symbol": "Ga_Hf", "series": ["Atoms on a site of Hf, in monolayer HfS₂, with what is put in changing", "Monolayers with Ga on the site of a cation, with the host changing"], "method": "Plane-wave PAW DFT in our DFT code, on a free-standing monolayer that repeats only in its plane, with no symmetry and no vibrations. r²SCAN+rVV10 made 78 rough relaxations in a cell of 36 sites at one k-point, from different sites, remade bonds, random moves and net spins, and from the lowest neutral shapes among 120 relaxations in a learned potential. The search had no starts from the learned potential PET-MAD. In 3,051 other cases its starts gave a neutral form over 0.1 eV (4% of a typical gap) below the other first starts' in 1.0%, and such a form of another defect in 2.4%. That test covered only neutral states. r²SCAN+rVV10 relaxed the lowest few at each charge in the main cell of 108 sites at Γ, and HSE06, which has no dispersion here, relaxed the lowest few of those, and each charge's shape at the next. r²SCAN+rVV10 also tried HSE06's lowest. rev-vdW-DF2 relaxed only r²SCAN+rVV10's lowest, or failing that HSE06's. Each of these three functionals has its own lattice, which is held. Forces were brought under 0.025 eV/Å. The charges from −2 to +2 were tried. The screened hybrid is a single point on HSE06's structure. It is r²SCAN with a share of exact exchange that follows the sheet's calculated screening, from 10% at short range to 100% at long range. Spin–orbit coupling is only in the values that name it, which are single points with any moment along the normal. Each listed charge's lowest state in the main cell was tested by our DFT code's search for lower electronic states. A charged cell is corrected to a lone defect by our own form of the dielectric-slab correction (after Komsa and others, Phys. Rev. X 4, 031044), with r²SCAN+rVV10's static polarisabilities and the far atoms' potentials.", "lab_check_and_known_error": "This kind missed its lab check for levels, sites and ionisation energies, and passed it for the type of doping. The levels were measured by tunnelling in Mo and W dichalcogenides on substrates, while these sheets are free, and are themselves uncertain by 0.1 to 0.35 eV. With spin–orbit shifts added, HSE06's one-electron levels missed 21 measured depths by 0.30 eV on average (14% of the gap, against a mark of 10%), mostly by being shallower, and ordered 87% of clearly different pairs rightly. Its charge transition levels missed 12 by 0.29 eV (15%), the screened hybrid's by 0.27 (14%), and both ordered only 55% rightly. HSE06 had the measured type of doping in 24 of 26 cases, and the site, shape or spin in 10 of 14, some of them measured on thicker crystals, and two hosts' ionisation energies missed by 3% on average. Before doubtful measurements were set aside those were 25 of 29, 10 of 15 and, for three hosts, 6%. No formation energy was checked against a measurement. In r²SCAN+rVV10, and mostly in Mo and W dichalcogenides, a cell about twice as large moved formation energies and levels by 0.02 eV on average (under 1% of the mean energy or gap), though a shallow carrier's can move by 0.2. In that functional VASP repeated 49 formation energies to 0.02 eV on average (0.7% of their mean size), and 99 levels to under 0.01 eV (0.3% of the gap). In 59 cases from across this kind, a search with three times the starts found an HSE06 state that was over 0.1 eV lower (4% of a typical gap) at 10 of 195 charges, by up to 0.85 eV, though at none in a Mo or W dichalcogenide.", "definitions": "A defect counts as named while its guests stay near their sites and no other atom leaves its own by most of a bond. Other defects of the same atoms, such as swaps, weren't searched in full. Charge transition levels are thermodynamic, between the lowest shapes and spins found at each charge, and include the weakly screened energy of charging a sheet in vacuum. Of the band gaps, only the screened hybrid's and G₀W₀'s have that energy too, so a level just beyond another method's edge (a negative depth) can be inside a free sheet's gap. The screened hybrid's depths can be a few tenths of an eV too large, as its gap is mostly wider than G₀W₀'s and lacks spin–orbit coupling. A substrate or a dielectric would narrow the gap, and make donors and acceptors shallower. A carrier spreads over the cell if its mean weight on the outer half of the atoms is over 60% of that on all. A charge that is only such a carrier isn't counted, and a method that doesn't hold a charge has no value for its levels. A defect that is positive at mid-gap acts as a donor, and one that is negative as an acceptor, while a neutral one may still be a deep trap. There two charges are given where a level lies within 0.1 eV, and a neutral defect's spread carrier counts as given up. The screening length is 2π times the in-plane polarisability. One-electron levels are Kohn–Sham eigenvalues above that method's valence band, aligned by the far atoms with no charge correction. They're among the ten bands on either side of the last filled one, less those that spread over the cell. Without spin or spin–orbit coupling each holds two electrons. HSE06's solid reservoirs have r²SCAN+rVV10's cells, which are scaled to its own minimum unless they hold layers, chains or molecules. In a limit that is rich in one of the host's elements, the monolayer sets the other's, and no further compound is considered. A method in which the monolayer is unstable against its elements has no such limits. Heights count from the bent sheet, and nearest atoms are in Å from the defect's middle, with z along the normal. Moments are Hirshfeld's. A small v is a vacancy.", "notes": ["Ga_Hf(0) is counted, in r²SCAN+rVV10 and the runs that start from it, with another shape. There: One Ga lies on a site of Hf, with 6 S at 2.50 Å.", "In the screened hybrid the charge +2 isn't listed as stable, since it's the lowest only at Fermi levels where the perfect sheet itself traps carriers, or within 0.05 eV of those."], "host_values": {"lattice_constants_Å": {"HSE06": [3.649], "r²SCAN+rVV10": [3.633], "rev-vdW-DF2": [3.629]}, "bonds_in_HSE06_Å": {"Hf–S": [2.55]}, "band_gap_eV": {"HSE06": 2.18, "screened hybrid": 3.05, "r²SCAN+rVV10": 1.63, "rev-vdW-DF2": 1.22, "r²SCAN+rVV10 with spin–orbit coupling": 1.56, "G₀W₀ from r²SCAN, on HSE06's structure": 3.04}, "valence_band_from_the_vacuum_eV": {"HSE06": -7.06, "screened hybrid": -7.5, "r²SCAN+rVV10": -6.71, "rev-vdW-DF2": -6.52, "r²SCAN+rVV10 with spin–orbit coupling": -6.64}, "static_screening_length_in_r²SCAN+rVV10_Å": 101.8, "carriers_trapped_by_the_perfect_sheet": {"about": "In the same cells and methods, the sheet with no defect was searched for a pair of holes or of electrons that traps itself, from joined atoms and broken bonds, and in HSE06 for a single carrier, from a few distortions. A positive depth means that they are lower trapped than in the band, and a negative one that the state is metastable. No barrier to trapping was calculated, and none of this was checked against a measurement.", "states": [{"carriers": "two holes", "structure_in_HSE06": "Of the host's atoms, these have drawn together: S–S from 3.65 to 2.09 Å. Of the host's atoms, these have drawn apart: Hf–S from 2.55 to 3.66 Å (×2). The sheet bends by 0.2 Å across the cell.", "transition": "(+2/0)", "above_the_valence_band_eV": {"HSE06": -0.27, "screened hybrid": 0.06, "r²SCAN+rVV10": -0.7}}]}, "formation_energy_eV_per_formula_unit": {"HSE06": -5.32, "r²SCAN+rVV10": -5.21, "rev-vdW-DF2": -4.72}}, "formation_energy_when_neutral_eV": {"caution": "Some of these results are doubtful; see the notes after them.", "from solid Ga (Cmce) and hcp Hf": {"HSE06": 5.33, "r²SCAN+rVV10": 5.12, "rev-vdW-DF2": 4.63}, "on the two limits": "They are lower bounds, since a guest's own compounds with the host's elements may form first, which can raise them by several eV.", "Hf-rich, with Ga from solid Ga (Cmce)": {"HSE06": 5.33, "r²SCAN+rVV10": 5.12, "rev-vdW-DF2": 4.63}, "S-rich, with Ga from solid Ga (Cmce)": {"HSE06": 0.01, "r²SCAN+rVV10": -0.09, "rev-vdW-DF2": -0.08}, "notes_on_the_results": {"caution": ["The defect overlaps its images, so this value depends on the cell's size. In r²SCAN+rVV10 it moves by +0.20 eV from Γ to the zone's boundary. In r²SCAN+rVV10 and rev-vdW-DF2 a carrier spreads over the cell, unlike in HSE06. At the charge 0, r²SCAN+rVV10 has another shape or spin than HSE06, and rev-vdW-DF2 starts from that."]}}, "charge_with_the_Fermi_level_at_mid_gap": {"HSE06": "-1", "screened hybrid": "-1", "r²SCAN+rVV10": "-1", "rev-vdW-DF2": "-1"}, "charges_stable_within_the_gap": {"HSE06": [1, -1], "screened hybrid": [1, -1]}, "charge_transition_levels": [{"transition": "(+2/+1)", "from_the_vacuum_eV": {"HSE06": -7.38, "screened hybrid": -7.41, "r²SCAN+rVV10": -7.33, "r²SCAN+rVV10 with spin–orbit coupling": -7.33}, "above_the_valence_band_eV": {"HSE06": -0.33, "screened hybrid": 0.08, "r²SCAN+rVV10": -0.62, "r²SCAN+rVV10 with spin–orbit coupling": -0.69}, "below_the_conduction_band_eV": {"HSE06": 2.51, "screened hybrid": 2.97, "r²SCAN+rVV10": 2.25, "r²SCAN+rVV10 with spin–orbit coupling": 2.25}, "notes_on_the_results": {"caution": ["In HSE06 and the screened hybrid the perfect sheet's own level for trapped holes is deeper than this one or within 0.2 eV of it, so in this step the defect holds them little better, if at all."]}}, {"transition": "(+1/0)", "caution": "Some of these results are doubtful; see the notes after them.", "from_the_vacuum_eV": {"HSE06": -6.14, "screened hybrid": -6.29, "r²SCAN+rVV10": -6.53, "rev-vdW-DF2": -6.62, "r²SCAN+rVV10 with spin–orbit coupling": -6.59}, "above_the_valence_band_eV": {"HSE06": 0.92, "screened hybrid": 1.21, "r²SCAN+rVV10": 0.18, "rev-vdW-DF2": -0.1, "r²SCAN+rVV10 with spin–orbit coupling": 0.05}, "below_the_conduction_band_eV": {"HSE06": 1.26, "screened hybrid": 1.84, "r²SCAN+rVV10": 1.44, "rev-vdW-DF2": 1.32, "r²SCAN+rVV10 with spin–orbit coupling": 1.51}, "notes_on_the_results": {"caution": ["In r²SCAN+rVV10, rev-vdW-DF2 and r²SCAN+rVV10 with spin–orbit coupling a carrier spreads over the cell, unlike in HSE06. At the charge 0, r²SCAN+rVV10 has another shape or spin than HSE06, and rev-vdW-DF2 starts from that. In HSE06 the charge 0 is never the lowest (negative U)."]}}, {"transition": "(0/-1)", "caution": "Some of these results are doubtful; see the notes after them.", "from_the_vacuum_eV": {"HSE06": -6.67, "screened hybrid": -6.71, "r²SCAN+rVV10": -6.49, "rev-vdW-DF2": -6.3, "r²SCAN+rVV10 with spin–orbit coupling": -6.43}, "above_the_valence_band_eV": {"HSE06": 0.39, "screened hybrid": 0.78, "r²SCAN+rVV10": 0.22, "rev-vdW-DF2": 0.22, "r²SCAN+rVV10 with spin–orbit coupling": 0.22}, "below_the_conduction_band_eV": {"HSE06": 1.79, "screened hybrid": 2.27, "r²SCAN+rVV10": 1.41, "rev-vdW-DF2": 1.0, "r²SCAN+rVV10 with spin–orbit coupling": 1.35}, "notes_on_the_results": {"caution": ["The defect overlaps its images, so this value depends on the cell's size. In r²SCAN+rVV10 it moves by -0.17 eV from Γ to the zone's boundary. In r²SCAN+rVV10, rev-vdW-DF2 and r²SCAN+rVV10 with spin–orbit coupling a carrier spreads over the cell, unlike in HSE06. At the charge 0, r²SCAN+rVV10 has another shape or spin than HSE06, and rev-vdW-DF2 starts from that. In HSE06 the charge 0 is never the lowest (negative U)."]}}, {"transition": "(-1/-2)", "from_the_vacuum_eV": {"HSE06": -4.44, "screened hybrid": -4.43, "r²SCAN+rVV10": -4.57, "rev-vdW-DF2": -4.79, "r²SCAN+rVV10 with spin–orbit coupling": -4.57}, "above_the_valence_band_eV": {"HSE06": 2.62, "screened hybrid": 3.07, "r²SCAN+rVV10": 2.13, "rev-vdW-DF2": 1.73, "r²SCAN+rVV10 with spin–orbit coupling": 2.07}, "below_the_conduction_band_eV": {"HSE06": -0.44, "screened hybrid": -0.01, "r²SCAN+rVV10": -0.51, "rev-vdW-DF2": -0.5, "r²SCAN+rVV10 with spin–orbit coupling": -0.51}}, {"transition": "(+1/-1)", "from_the_vacuum_eV": {"HSE06": -6.4, "screened hybrid": -6.5, "r²SCAN+rVV10": -6.51, "rev-vdW-DF2": -6.46, "r²SCAN+rVV10 with spin–orbit coupling": -6.51}, "above_the_valence_band_eV": {"HSE06": 0.65, "screened hybrid": 1.0, "r²SCAN+rVV10": 0.2, "rev-vdW-DF2": 0.06, "r²SCAN+rVV10 with spin–orbit coupling": 0.13}, "below_the_conduction_band_eV": {"HSE06": 1.53, "screened hybrid": 2.06, "r²SCAN+rVV10": 1.42, "rev-vdW-DF2": 1.16, "r²SCAN+rVV10 with spin–orbit coupling": 1.43}}], "agreement_of_the_methods": "HSE06, r²SCAN+rVV10 and rev-vdW-DF2 agree on the sign of the formation energy from the elements, and span 0.70 eV, or 13% of the largest. HSE06, screened hybrid, r²SCAN+rVV10 and rev-vdW-DF2 agree on its charge at mid-gap. From the vacuum, the 3 functionals' (+2/+1) levels span 0.08 eV, or 4% of HSE06's gap. From the vacuum, the 4 functionals' (+1/0) levels span 0.48 eV, or 22% of HSE06's gap. From the vacuum, the 4 functionals' (0/-1) levels span 0.41 eV, or 19% of HSE06's gap. From the vacuum, the 4 functionals' (-1/-2) levels span 0.36 eV, or 16% of HSE06's gap. From the vacuum, the 4 functionals' (+1/-1) levels span 0.11 eV, or 5% of HSE06's gap.", "states": [{"charge": 2, "method": "HSE06", "net_spin_μB": 1, "structure": "One S lies 0.07 Å from the sheet's middle plane, bridging two atoms, with 1 S at 2.07 Å, 1 Ga at 2.32 Å and 2 Hf at 2.71 and 2.88 Å. One Ga lies 0.71 Å along the normal and 0.76 Å sideways from a site of Hf, with 4 S at 2.22, 2.24, 2.30 and 2.32 Å and 2 Hf at 3.17 Å. From it, that site's other neighbours are 2 S at 3.31 and 3.73 Å. A site of S is empty, and around it Hf–Hf is 4.03 Å, against 3.65 Å in the perfect sheet. Those two sites are 2.54 Å apart. The sheet bends by 0.3 Å across the cell.", "largest_moments_μB": ["S 0.60", "S 0.20"], "Bader_charges_e": ["S -0.57", "Ga +1.32"], "one_electron_levels_in_the_gap_eV": {"HSE06": ["1.11: down, empty, 86% on S, 14% on Hf"], "r²SCAN+rVV10 with spin–orbit coupling": ["0.35: empty"]}, "charge_correction_eV": 1.9, "nearest_atoms": ["S 0.38 0.35 0.02", "Ga -1.43 -0.90 -0.74", "S -0.64 1.47 1.44", "S -0.73 -2.81 -1.63", "S -2.76 0.61 -1.72", "S -2.53 -1.52 1.18", "Hf 1.15 2.94 0.27", "Hf 3.04 -0.60 0.57", "S 1.17 -1.79 1.79", "Hf -4.51 -0.53 -0.12", "Hf -2.64 -3.75 -0.08", "S 2.88 1.68 1.67", "S 2.85 -2.40 -1.20", "S -0.63 3.64 -1.36", "S 4.57 0.50 -1.13", "S -4.43 -2.64 -1.54", "S 2.90 3.66 -1.28", "Hf 1.07 -3.71 0.06", "Hf -2.66 2.69 -0.15"]}, {"charge": 1, "method": "HSE06", "net_spin_μB": 0, "structure": "One S lies 0.96 Å inwards and 0.57 Å sideways from a site of S, with 1 S at 2.11 Å, 1 Ga at 2.34 Å and 2 Hf at 2.62 and 2.84 Å. One Ga lies 0.77 Å along the normal and 0.70 Å sideways from a site of Hf, with 4 S at 2.22, 2.26, 2.32 and 2.34 Å and 2 Hf at 3.21 Å. From it, that site's other neighbours are 2 S at 3.12 and 3.85 Å. Those two sites are 2.54 Å apart. The sheet bends by 0.3 Å across the cell.", "Bader_charges_e": ["S -0.64", "Ga +1.34"], "one_electron_levels_in_the_gap_eV": {"HSE06": [], "r²SCAN+rVV10 with spin–orbit coupling": []}, "charge_correction_eV": 0.48, "nearest_atoms": ["S 0.92 0.69 -0.38", "Ga -0.92 -0.69 -0.79", "S -0.16 1.60 1.19", "S -0.23 -2.66 -1.54", "S -2.32 0.78 -1.78", "S -2.05 -1.27 1.15", "Hf 1.59 3.17 0.16", "Hf 3.31 -0.43 0.69", "S 1.62 -1.62 1.94", "Hf -2.17 -3.54 -0.04", "Hf -4.04 -0.33 -0.15", "S 3.27 1.94 1.66", "S 4.95 0.68 -1.09", "S 3.25 -2.24 -1.08", "S -0.20 3.93 -1.47", "S -3.97 -2.47 -1.53", "Hf 1.51 -3.43 0.35", "S 3.37 3.90 -1.34", "Hf -2.18 2.89 -0.25"], "next_states_found": [{"higher_by_eV": {"HSE06": 0.13}, "net_spin_μB": 0, "structure": "One S lies 1.31 Å from the sheet's middle plane, bridging two atoms, with 1 S at 2.09 Å, 1 Ga at 2.31 Å and 1 Hf at 2.99 Å. One Ga lies 0.88 Å along the normal and 0.20 Å sideways from a site of Hf, with 4 S at 2.27 (×2) and 2.31 (×2) Å and 1 Hf at 3.56 Å. From it, that site's other neighbours are 2 S at 3.19 and 3.55 Å. A site of S is empty, and around it Hf–Hf is 4.16 Å, against 3.65 Å in the perfect sheet. Those two sites are 2.55 Å apart. The sheet bends by 0.2 Å across the cell."}]}, {"charge": 0, "method": "HSE06", "net_spin_μB": 1, "structure": "One Ga lies 0.57 Å along the normal and 0.43 Å sideways from a site of Hf, with 4 S at 2.29, 2.31 and 2.33 (×2) Å and 2 Hf at 3.32 and 3.34 Å. From it, that site's other neighbours are 2 S at 2.96 and 3.39 Å. Around a taken site of Hf, S–S has closed from 3.56 to 2.98 Å. The sheet bends by 0.2 Å across the cell.", "largest_moments_μB": ["S 0.51", "S 0.33"], "Bader_charges_e": ["Ga +1.38"], "one_electron_levels_in_the_gap_eV": {"HSE06": ["1.12: down, empty, 87% on S, 11% on Hf"], "r²SCAN+rVV10 with spin–orbit coupling": ["1.54 (×2): empty"]}, "nearest_atoms": ["Ga 0.00 0.00 -0.54", "S 1.96 1.18 -0.95", "S 0.45 -2.04 -1.48", "S -1.54 1.29 -1.67", "S -1.33 -0.74 1.24", "S 0.36 2.30 1.30", "S 2.29 -1.01 1.75", "Hf -3.29 0.21 -0.11", "Hf -1.44 -2.97 -0.02", "Hf 3.96 0.13 0.44", "Hf 2.22 -2.91 0.24", "Hf -1.44 3.40 -0.18", "Hf 2.22 3.51 0.13", "S -3.26 -1.93 -1.49"], "next_states_found": [{"higher_by_eV": {"HSE06": 0.01}, "net_spin_μB": 1, "structure": "One Ga lies 0.65 Å along the normal and 0.39 Å sideways from a site of Hf, with 4 S at 2.27, 2.30 (×2) and 2.34 Å and 2 Hf at 3.35 and 3.40 Å. From it, that site's other neighbours are 2 S at 3.38 Å. The sheet bends by 0.2 Å across the cell."}, {"higher_by_eV": {"HSE06": 0.13}, "net_spin_μB": 1, "structure": "One Ga lies 0.63 Å along the normal and 0.27 Å sideways from a site of Hf, with 4 S at 2.32 (×3) and 2.38 Å and 2 Hf at 3.43 Å. From it, that site's other neighbours are 2 S at 3.27 Å. The sheet bends by 0.1 Å across the cell."}]}, {"charge": -1, "method": "HSE06", "net_spin_μB": 0, "structure": "One Ga lies on a site of Hf, with 6 S at 2.50 Å.", "Bader_charges_e": ["Ga +1.44"], "one_electron_levels_in_the_gap_eV": {"HSE06": ["2.13: empty, 53% on Hf, 41% on S, 7% on Ga"], "r²SCAN+rVV10 with spin–orbit coupling": ["1.51 (×2): empty"]}, "charge_correction_eV": 0.49, "nearest_atoms": ["Ga 0.00 0.00 0.00", "S 0.00 -2.06 -1.41", "S 1.78 1.03 -1.41", "S -1.79 1.03 -1.41", "S 0.00 2.06 1.42", "S -1.79 -1.03 1.42", "S 1.78 -1.03 1.42", "Hf 1.79 -3.10 0.00", "Hf -1.79 3.11 0.00", "Hf 3.59 0.00 0.01", "Hf -1.80 -3.10 0.00", "Hf 1.79 3.11 0.00", "Hf -3.59 0.00 0.00"], "next_states_found": [{"higher_by_eV": {"HSE06": 0.0}, "net_spin_μB": 0, "structure": "One Ga lies 0.60 Å along the normal and 0.26 Å sideways from a site of Hf, with 4 S at 2.32 (×3) and 2.39 Å and 2 Hf at 3.44 Å. From it, that site's other neighbours are 2 S at 3.25 Å. The sheet bends by 0.2 Å across the cell."}]}, {"charge": -2, "method": "HSE06", "net_spin_μB": 1, "structure": "One Ga lies on a site of Hf, with 6 S at 2.52 Å.", "largest_moments_μB": ["Ga 0.11", "Hf 0.05", "Hf 0.05", "Hf 0.05", "Hf 0.05", "Hf 0.05", "Hf 0.05"], "Bader_charges_e": ["Ga +1.34"], "one_electron_levels_in_the_gap_eV": {"HSE06": ["1.96: up, filled, 50% on Hf, 40% on S, 10% on Ga"], "r²SCAN+rVV10 with spin–orbit coupling": ["1.48: filled"]}, "charge_correction_eV": 1.9, "nearest_atoms": ["Ga 0.00 0.00 -0.01", "S 0.00 -2.08 -1.41", "S 1.80 1.05 -1.40", "S -1.81 -1.04 1.40", "S 0.00 2.09 1.41", "S 1.80 -1.04 1.41", "S -1.81 1.05 -1.41", "Hf 1.79 -3.11 0.01", "Hf -1.80 3.11 0.00", "Hf -1.80 -3.10 0.00", "Hf 3.59 0.00 0.00", "Hf 1.79 3.11 0.01", "Hf -3.59 0.01 0.00"]}], "lowest_neutral_shapes_of_the_search": [{"method": "r²SCAN+rVV10, roughly, in the small cell", "above_the_lowest_eV": 0.0, "net_spin_μB": 1, "structure": "One Ga lies 0.60 Å along the normal and 0.40 Å sideways from a site of Hf, with 4 S at 2.29 (×2), 2.33 and 2.35 Å and 2 Hf at 3.35 Å. From it, that site's other neighbours are 2 S at 3.09 and 3.35 Å."}, {"method": "r²SCAN+rVV10, roughly, in the small cell", "above_the_lowest_eV": 0.0, "net_spin_μB": 1, "structure": "One Ga lies 0.35 Å along the normal and 0.35 Å sideways from a site of Hf, with 5 S at 2.33 (×2), 2.38, 2.42 and 2.56 Å and 2 Hf at 3.32 and 3.41 Å. From it, that site's other neighbours are 1 S at 3.18 Å. Around a taken site of Hf, S–S has closed from 3.56 to 3.03 Å."}, {"method": "r²SCAN+rVV10, roughly, in the small cell", "above_the_lowest_eV": 0.02, "net_spin_μB": 1, "structure": "One Ga lies 0.23 Å sideways from a site of Hf, with 6 S at 2.38 (×2), 2.51 (×2), 2.53 and 2.55 Å and 3 Hf at 3.39 and 3.50 (×2) Å."}, {"method": "r²SCAN+rVV10, roughly, in the small cell", "above_the_lowest_eV": 0.05, "net_spin_μB": 1, "structure": "One Ga lies 0.26 Å along the normal and 0.30 Å sideways from a site of Hf, with 5 S at 2.32, 2.42 (×2), 2.45 and 2.53 Å and 2 Hf at 3.37 and 3.40 Å. From it, that site's other neighbours are 1 S at 3.17 Å."}], "run_times": ["r²SCAN+rVV10 single point in our DFT code (36 atoms): 14 s on 4 vCPUs (AMD EPYC).", "r²SCAN+rVV10 rough relaxations of the search, up to eight in turn, in our DFT code, 17 runs (36 atoms): 39 to 1,084 s each on 4 vCPUs (AMD EPYC 9755).", "relaxations with a learned potential, and not DFT (36 atoms): 3 s on one shared H100.", "r²SCAN+rVV10 single point in our DFT code, 7 runs (108 atoms): 43 to 197 s each on 16 vCPUs (AMD EPYC, AMD EPYC 9755, Intel Xeon 6975P-C).", "r²SCAN+rVV10 relaxation in our DFT code, 12 runs (108 atoms): 85 to 819 s each on 16 vCPUs (AMD EPYC 9755, Intel Xeon 6975P-C).", "HSE06 single point in our DFT code (108 atoms): 17 s on one H200.", "HSE06 relaxation in our DFT code, 16 runs (108 atoms): 13 to 36 s each on one H100.", "HSE06 search for a lower electronic state in our DFT code, 7 runs (108 atoms): 32 to 44 s each on one H100.", "r²SCAN+rVV10 search for a lower electronic state in our DFT code, 7 runs (108 atoms): 278 to 733 s each on 16 vCPUs (AMD EPYC 9755, Intel Xeon 6975P-C).", "screened hybrid single point in our DFT code (108 atoms): 38 s on one H200.", "screened hybrid single point with a search for a lower electronic state in our DFT code, 5 runs (108 atoms): 42 to 109 s each on one H100.", "rev-vdW-DF2 single point in our DFT code (108 atoms): 30 s on 16 vCPUs (AMD EPYC).", "rev-vdW-DF2 relaxation with a search for a lower electronic state in our DFT code, 5 runs (108 atoms): 98 to 482 s each on 16 vCPUs (AMD EPYC 9755, Intel Xeon 6975P-C).", "r²SCAN+rVV10 spin–orbit single point in our DFT code (108 atoms): 22 s on one H100.", "r²SCAN+rVV10 spin–orbit single point with a search for a lower electronic state in our DFT code, 5 runs (108 atoms): 21 to 52 s each on one H100."]}